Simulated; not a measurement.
{"formula": "Y4Se3S2", "space_group": "C2/m", "property": "relaxed structure and formation energy", "method": {"name": "r²SCAN+rVV10", "program": "dft"}, "notes": ["A learned potential took the relaxation's first steps, and DFT finished it. No distortion of lower symmetry was looked for, except any that an order of spins or orbitals brings, so the crystal may be unstable against one.", "The hull is built from a list of measured and predicted phases of these elements, in the same method. Most of those were relaxed by a learned potential and then loosely by DFT, which in a few left the potential's cell as it was.", "In our tests the cohesive energies of 22 transition metals missed by 0.4 eV per atom on average, and a compound carries its elements' errors in proportion.", "The states at the Fermi level are averaged over about 0.1 eV.", "A label such as Y1 counts that element's sites, in the structure's order.", "The formation energy is relative to hcp Y (ferromagnetic in r²SCAN+rVV10, unlike the real metal; the moments lower that metal by about 40 meV per Y atom), trigonal Se and orthorhombic S₈.", "Our list of phases has no other structure of this formula, so none was compared."], "structure": {"cell": {"a": 13.355, "b": 4.028, "c": 9.906, "beta": 121.43}, "sites": [["Y", "4i", 0.2072, 0, 0.3132], ["Y", "4i", 0.4055, 0, 0.1073], ["Se", "2a", 0, 0, 0], ["Se", "4i", 0.1928, 0, 0.7913], ["S", "4i", 0.3916, 0, 0.6096]], "relaxed_in": "r²SCAN+rVV10", "before_relaxation": {"source": "a calculated one from the Alexandria database", "space_group": "C2/m", "cell": {"a": 13.492, "b": 4.05, "c": 10.042, "beta": 121.82}, "sites": [["Y", "4i", 0.209, 0, 0.3129], ["Y", "4i", 0.4049, 0, 0.1056], ["Se", "2a", 0, 0, 0], ["Se", "4i", 0.1911, 0, 0.7906], ["S", "4i", 0.3896, 0, 0.6122]]}}, "values": {"formation_energy_eV_per_atom": -2.23, "energy_above_hull_meV_per_atom": 36, "cohesive_energy_eV_per_atom": 5.74, "band_gap_eV": 0.0, "states_at_fermi_level_per_eV_per_atom": 0.34, "unenhanced_sommerfeld_coefficient_mJ_per_K2_per_mol_of_atoms": 0.81, "density_g_per_cm3": 4.8, "volume_Å3_per_atom": 25.26, "magnetic_order": "none", "dimensions_of_bonding": 3, "is_polar": false, "nearest_neighbours_Å": {"Y–S": 2.67, "Y–Se": 2.86}, "neighbours": {"Y1": "3 S (1 at 2.67 and 2 at 2.73 Å) and 3 Se at 2.89 Å [YS₃Se₃ octahedron, angles 88 to 95°]", "Y2": "1 S at 2.70 Å and 5 Se (4 at 2.86 and 1 at 2.93 Å) [YSSe₅ octahedron]", "Se1": "6 Y (4 at 2.86 and 2 at 2.89 Å)", "Se2": "5 Y (2 at 2.86, 2 at 2.89 and 1 at 2.93 Å)", "S": "4 Y (1 at 2.67, 1 at 2.70 and 2 at 2.73 Å)"}, "shortest_distances_of_other_pairs_Å": {"Y–Y": 3.83}, "lowest_mixture_of_other_formulas": [{"formula": "Y5S6", "space_group": "C2/m", "share_of_atoms": 0.407, "formation_energy_eV_per_atom": -2.397, "structure_is_from": "Alexandria"}, {"formula": "Y3Se4", "space_group": "C2/m", "share_of_atoms": 0.389, "formation_energy_eV_per_atom": -2.182, "structure_is_by_analogy": true}, {"formula": "Y5Se6", "space_group": "C2/m", "share_of_atoms": 0.204, "formation_energy_eV_per_atom": -2.163, "structure_is_from": "Alexandria"}], "energy_above_that_mixture_meV_per_atom": 36}, "notes_on_the_results": {"notes": ["Through its 3 Se and 3 S, Y1 shares edges with 9 Y, and corners with 4 Y (Y–S/Se–Y 173 to 180°). Through its 5 Se and 1 S, Y2 shares edges with 10 Y, and corners with 5 Y (Y–S/Se–Y 173 to 180°).", "The relaxed crystal is itself among the listed phases, one from Alexandria.", "No lower state came from starting with parallel spins."], "on_the_method": {"known_error": "On compounds with a large volume per atom in our tests, it missed measured formation enthalpies by 0.06 eV per atom and volumes by 1.7% on average. Its competing phases and elements may have used any of our builds. Put on one zero, their energies agreed within 0.13 meV per atom in nine of ten, but about one magnetic run in fifty ended in another state."}}, "run_times": {"relaxation_and_ground_state": ["The learned potential PET-MAD, first guess at the structure, which DFT may not use (9 atoms): 14 s on 4 vCPUs (Intel Xeon).", "r²SCAN+rVV10 single point, 2 runs (9 atoms): 5 s (144 k-points, light settings) and 14 s (48 k-points, spin-polarised) on 4 vCPUs (AMD EPYC).", "r²SCAN+rVV10 single point, 3 runs (9 atoms): from 7 s (144 k-points, spin-polarised, light settings) to 8 s (400 k-points) on 16 vCPUs (AMD EPYC), summing to 22 s.", "r²SCAN+rVV10 relaxation, 2 runs (9 atoms): 12 s (180 k-points, 5 steps) and 15 s (400 k-points, 4 steps) on 16 vCPUs (AMD EPYC).", "r²SCAN+rVV10 single point with band energies (9 atoms, 200 k-points, bands at 283 k-points): 9 s on 16 vCPUs (AMD EPYC).", "Together these used 18 vCPU-minutes."]}}